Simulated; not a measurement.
{"formula": "Sr2PdAuGa4", "space_group": "Amm2", "property": "Mössbauer parameters", "of": {"nucleus": "197Au"}, "method": {"name": "r²SCAN", "program": "dft", "known_error": "Those of linear gold(I) were 11 to 38% too small, and those of square-planar gold(III) up to 1.9 mm/s off, most of all where the measured one is near zero."}, "notes": ["Spin–orbit coupling is left out, which can move the gradients at and beside Au. In our tests it moved some heavy elements' by next to nothing, and Bi's in Bi₂Se₃ by over half.", "Where the asymmetry is near 1, the signs and Vzz's axis say little.", "The line was fitted to shifts from −1.47 to +2.45 mm/s, so one outside that range may be further off."], "values": {"sites": {"Au": {"isomer_shift_mm_per_s": null, "quadrupole_splitting_mm_per_s": 1.65, "Vzz_1e21_V_per_m2": 13.5, "asymmetry": 0.98}}}, "structure": {"cell": {"a": 7.273, "b": 4.273, "c": 11.403}, "sites": [["Sr", "2a", 0, 0, 0], ["Sr", "2b", 0.5, 0, 0.1142], ["Pd", "2a", 0, 0, 0.2749], ["Au", "2b", 0.5, 0, 0.8359], ["Ga", "4c", 0.1851, 0, 0.7187], ["Ga", "4c", 0.3031, 0, 0.393]], "relaxed_in": "r²SCAN", "starting_structure": "a calculated one from the Open Quantum Materials Database"}, "ground_state": {"method": "r²SCAN", "program": "dft", "energy_above_hull_meV_per_atom": 64, "magnetic_order": "none"}, "notes_on_the_results": {"notes": ["The parameters are for atoms at rest. Velocities are for the γ ray of 77.3 keV. The splitting has the sign of eQVzz, for the ground level's tabulated quadrupole moment Q of +547 mb (Stone, IAEA, INDC(NDS)-0833, 2021).", "At Au the isomer shift comes out as +4.44 mm/s.", "At Au the asymmetry is so near 1 that the quadrupole splitting and Vzz have no sign.", "By Löwdin's projections in the DFT code, Au's d orbitals hold 9.53 electrons, and dxy + dx²−y² − (dxz + dyz)/2 − dz² is +0.02, with z along the axis of Vzz. These counts move charge from anions to cations, so they compare only between sites with like neighbours, and to about 0.03 electron. A positive imbalance makes Vzz more positive, but uneven p orbitals, which aren't counted, often outweigh it.", "The isomer shift is against a source in Pt, from the density at the nucleus by a straight line that is fitted to the measured shifts of 12 sites. It misses those by nearly a fifth of their range, so the shift isn't given as a value."]}, "run_times": {"this_property": ["r²SCAN single point with electric field gradients (8 atoms, 2,240 k-points): 3.4 min on 4 vCPUs (Intel Xeon).", "r²SCAN single point with electric field gradients on a coarser k-mesh as a check (8 atoms, 1,120 k-points): 62 s on 4 vCPUs (Intel Xeon).", "r²SCAN single point (8 atoms, 540 k-points): 75 s on 4 vCPUs (Intel Xeon).", "Together these used 23 vCPU-minutes."]}}